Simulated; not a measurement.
{"material": "amorphous SiO₂/largely crystalline HfO₂ with an oxide layer of 75% Ga and 25% Nd", "family": "dipole layers between amorphous silica and largely crystalline hafnia", "design": {"dopant": "Ga", "codopant": "Nd", "share": 25}, "added_cations_1e14_per_cm2": {"Ga": 5.44, "Nd": 1.81}, "method": "Learned potentials made this structure. NEP89 quenched the two films, and PET-MAD relaxed them, and then, with every mass set to 25 u, melted the middle of the stack at 5000 K, held it at 3200 K for 4.5 ps, cooled it to 1400 K in 9 ps and then to 100 K, and relaxed it. r²SCAN in our DFT code at 500 eV (PAW, Γ point, dipole correction) then relaxed it for up to 12 steps, towards 0.12 eV/Å. Atoms tagged 0 stayed where the potentials put them, and those tagged 2 moved as one body. The undoped stacks' and crystalline oxides' values were calculated beforehand in our DFT code, with the same PAW files. A threshold shift is the vacuum step of a blank, which is the same stack with a layer of HfO₂, less this stack's. The learned potential is poor for open 4f shells, so it melted La in place of Nd, and only the DFT relaxation tells the two apart. There Nd is trivalent, with its 4f electrons held in the core, so their levels are left out of the gap.", "check_against_measurements": "This method missed its check: for six elements, differences between mean shifts were 0.32 V off, where 0.25 was allowed and predicting no change gives 0.44. That supports a large change's direction, and not its size. The other quantities are unchecked. No measured shift was compared for Ga. No measured shift was compared for Nd.", "limits": "There is no silicon channel, gate metal or fixed charge, and the layer was put at the interface by hand. The potentials have no explicit long-range electrostatics. PET-MAD's energies favour large dipoles more than r²SCAN's do, so it probably exaggerates differences between layers. The slab's free faces can set its gap. The melt's height is fixed by an assumed volume for each oxide, which the added thickness mostly repeats.", "note": "This is one small glass. Its step scatters from glass to glass by 0.6 to 1.2 V, depending on the layer, so only the mean of many is a prediction. A state's shares are as our DFT code divides it among the atoms, and another division would give other shares.", "caution": "Some of these results are doubtful; see the notes after them.", "zero_of_the_shifts": "The blank only adds HfO₂ to HfO₂, which should shift nothing, yet its vacuum step lies 0.26 ± 0.05 V from that of the stack with no layer, for an unknown cause. So the zero of these shifts is unsure by about that much, and those from the blank were mostly more negative than the measured ones. This layer's mean shift is negative from the blank and positive from the stack with no layer, so the calculation doesn't show which way it moves a threshold.", "threshold_shift_of_all_cells_V": {"mean": -0.177, "standard_error": 0.075, "cells": 128, "mean_from_the_stack_with_no_layer": 0.088}, "r2SCAN": {"vacuum_step_hafnia_less_silica_eV": -2.508, "slab_gap_eV": 3.883, "highest_filled_state_shares": {"Si": 0.03, "O": 0.96, "Hf": 0.0, "Ga": 0.02, "Nd": 0.0}, "lowest_empty_state_shares": {"Si": 0.0, "O": 0.4, "Hf": 0.59, "Ga": 0.0, "Nd": 0.0}, "threshold_shift_V": 0.366, "largest_force_left_eV_per_angstrom": 0.117, "dopants": {"Ga": {"effective_coordination_number": 4.1, "oxygen_bond_angstrom": 1.865, "share_of_its_oxygens_on_Si": 0.41, "share_of_its_oxygens_on_Hf": 0.64}, "Nd": {"effective_coordination_number": 5.79, "oxygen_bond_angstrom": 2.452, "share_of_its_oxygens_on_Si": 0.33, "share_of_its_oxygens_on_Hf": 0.73}}, "Si_O_Si_bridges": 39, "oxygens_on_one_Si": 18, "O_O_bonds": 0}, "structure_from_the_learned_potentials": {"cell_angstrom": [10.5, 10.5, 29.0], "elements": "Si Si O O O Si O Si Si O O Si O O Si O O O O O O Si O O Si Si Si Si O O O Si O O O O Si O Si O O O O O Si O O O Si O O Si O Si O O Si O O O Si O Si O O O O O Si O Si O Hf O Hf O O O O O O O O O Hf Hf Hf Hf O O O O O O O Hf Hf Hf O O O O O Hf Hf O O O O Hf O Hf O O O Hf O Hf Hf O Hf O O Hf O O O O Hf Hf Hf O Hf O O O O O Hf O Hf O O O Ga Ga O Ga O O O O O O O O O O Ga Ga Nd O Nd Ga", "tags": "11010011101110000100101101000010011000100000001101111100010111110011101111111111112121212122211211222122222122221212212212121221212111212111122211111111111111111111", "positions_angstrom": [[9.286, 4.348, 19.043], [5.75, 7.559, 9.625], [6.332, 1.3, 5.315], [5.317, 0.259, 13.858], [5.314, 8.679, 8.522], [4.929, 1.329, 6.169], [3.437, 8.451, 14.189], [7.838, 3.633, 10.684], [2.261, 9.3, 13.367], [9.841, 3.925, 7.042], [6.302, 4.055, 10.959], [8.547, 10.166, 14.712], [1.551, 3.401, 11.617], [1.359, 10.039, 5.562], [8.41, 9.022, 7.509], [3.289, 8.158, 5.742], [5.456, 6.79, 6.538], [9.329, 5.555, 20.134], [3.045, 9.826, 7.755], [9.927, 9.384, 7.08], [4.535, 6.64, 10.139], [8.284, 3.799, 7.504], [4.092, 1.736, 12.133], [9.005, 0.661, 13.46], [10.483, 0.13, 6.207], [2.381, 4.779, 11.834], [7.74, 1.018, 6.089], [6.879, 6.454, 7.233], [4.402, 2.863, 6.249], [0.426, 1.409, 7.077], [2.296, 1.359, 10.227], [3.821, 6.833, 6.521], [3.861, 0.31, 5.478], [3.779, 2.163, 14.846], [5.85, 4.132, 16.271], [8.003, 7.577, 6.904], [0.567, 2.962, 7.468], [3.082, 6.84, 7.999], [1.026, 2.324, 10.523], [7.867, 2.301, 7.076], [8.279, 9.181, 9.101], [9.19, 0.723, 5.336], [6.716, 6.516, 8.852], [3.444, 5.372, 5.895], [4.472, 10.071, 8.528], [1.948, 3.514, 6.894], [7.988, 2.076, 11.221], [4.433, 0.009, 10.072], [2.856, 9.693, 6.124], [3.834, 4.656, 12.558], [10.437, 1.365, 11.258], [3.481, 5.813, 9.211], [6.5, 8.286, 10.848], [8.98, 0.951, 11.841], [8.104, 3.951, 9.096], [0.556, 2.949, 9.086], [3.469, 4.04, 6.844], [2.391, 5.405, 10.317], [7.447, 10.14, 6.871], [7.176, 2.367, 17.755], [4.793, 1.738, 13.586], [2.844, 9.874, 11.978], [0.65, 6.814, 13.615], [7.916, 4.859, 18.278], [3.98, 4.497, 8.349], [5.157, 0.792, 7.702], [1.464, 5.695, 12.817], [8.441, 10.013, 11.411], [3.403, 0.632, 11.138], [7.414, 4.981, 6.808], [8.09, 8.68, 10.632], [8.908, 7.409, 11.129], [5.94, 9.04, 18.165], [4.161, 4.961, 18.284], [7.263, 2.657, 15.621], [7.116, 7.428, 17.749], [5.676, 0.263, 19.356], [5.98, 2.885, 13.779], [2.228, 5.328, 20.008], [9.818, 9.465, 15.447], [10.133, 7.645, 17.79], [9.248, 2.9, 19.765], [2.337, 9.7, 23.676], [2.77, 0.214, 19.13], [2.334, 3.016, 22.151], [2.204, 4.17, 18.222], [5.834, 8.265, 22.156], [0.596, 6.587, 19.484], [4.085, 6.862, 21.67], [8.463, 4.072, 15.426], [9.336, 9.696, 23.681], [7.584, 9.384, 21.864], [2.334, 1.64, 23.623], [9.289, 8.044, 20.048], [5.935, 8.063, 20.027], [4.087, 0.351, 23.248], [3.94, 6.48, 19.6], [3.13, 6.879, 16.171], [2.335, 6.89, 23.626], [0.585, 9.383, 21.861], [0.588, 6.862, 21.67], [7.873, 0.793, 15.654], [0.585, 4.133, 21.858], [5.835, 3.017, 22.151], [7.586, 0.349, 23.249], [2.333, 4.448, 23.677], [7.583, 6.864, 21.67], [6.837, 5.803, 13.261], [4.084, 1.612, 21.667], [7.585, 5.6, 23.25], [0.587, 1.612, 21.665], [9.335, 3.016, 22.15], [4.073, 7.95, 18.147], [5.836, 4.445, 23.68], [5.089, 7.065, 15.631], [4.085, 5.6, 23.252], [7.586, 1.612, 21.666], [5.368, 9.005, 14.787], [0.586, 5.599, 23.248], [9.336, 6.887, 23.624], [7.576, 1.219, 19.399], [4.085, 4.134, 21.863], [1.17, 2.303, 17.741], [9.335, 8.266, 22.155], [9.427, 0.456, 19.788], [4.088, 9.386, 21.859], [9.335, 1.636, 23.619], [0.653, 10.043, 18.258], [2.336, 8.266, 22.154], [0.777, 1.274, 19.418], [0.586, 0.351, 23.247], [7.418, 8.933, 14.54], [4.145, 1.579, 19.555], [5.04, 9.841, 16.519], [5.834, 9.694, 23.685], [5.865, 2.764, 19.985], [9.336, 4.446, 23.678], [2.366, 2.709, 19.968], [5.979, 4.037, 18.404], [2.178, 7.98, 20.004], [7.551, 6.687, 19.589], [5.836, 1.634, 23.618], [7.586, 4.134, 21.861], [5.832, 6.885, 23.626], [5.658, 4.529, 12.549], [4.138, 3.551, 15.979], [1.183, 6.88, 15.196], [8.473, 6.073, 12.272], [4.016, 2.558, 17.722], [8.894, 4.49, 11.55], [2.061, 6.398, 17.878], [0.176, 4.712, 18.299], [7.783, 9.987, 18.237], [1.03, 8.284, 13.035], [2.791, 4.729, 16.126], [5.91, 5.526, 19.825], [9.555, 6.529, 13.758], [1.804, 0.03, 14.296], [2.392, 9.005, 18.492], [9.46, 9.312, 18.688], [7.577, 6.192, 15.493], [2.168, 8.781, 16.632], [2.341, 0.732, 16.242], [0.377, 8.249, 16.232]]}, "structure_after_r2SCAN": {"cell_angstrom": [10.5, 10.5, 29.0], "elements": "Si Si O O O Si O Si Si O O Si O O Si O O O O O O Si O O Si Si Si Si O O O Si O O O O Si O Si O O O O O Si O O O Si O O Si O Si O O Si O O O Si O Si O O O O O Si O Si O Hf O Hf O O O O O O O O O Hf Hf Hf Hf O O O O O O O Hf Hf Hf O O O O O Hf Hf O O O O Hf O Hf O O O Hf O Hf Hf O Hf O O Hf O O O O Hf Hf Hf O Hf O O O O O Hf O Hf O O O Ga Ga O Ga O O O O O O O O O O Ga Ga Nd O Nd Ga", "tags": "11010011101110000100101101000010011000100000001101111100010111110011101111111111112121212122211211222122222122221212212212121221212111212111122211111111111111111111", "positions_angstrom": [[9.088, 4.855, 18.722], [5.746, 7.556, 9.62], [6.332, 1.3, 5.315], [5.168, 0.511, 13.62], [5.314, 8.679, 8.522], [4.929, 1.329, 6.169], [3.238, 8.613, 14.101], [7.689, 3.644, 10.638], [2.09, 9.482, 13.243], [9.841, 3.925, 7.042], [6.158, 4.129, 10.845], [8.316, 10.47, 14.631], [1.462, 3.48, 11.612], [1.359, 10.039, 5.562], [8.41, 9.022, 7.509], [3.289, 8.158, 5.742], [5.456, 6.79, 6.538], [9.135, 6.053, 19.83], [3.045, 9.826, 7.755], [9.927, 9.384, 7.08], [4.536, 6.622, 10.146], [8.284, 3.799, 7.504], [3.962, 1.956, 11.942], [8.811, 0.907, 13.379], [10.483, 0.13, 6.207], [2.221, 4.904, 11.792], [7.74, 1.018, 6.089], [6.879, 6.454, 7.233], [4.402, 2.863, 6.249], [0.426, 1.409, 7.077], [2.173, 1.362, 10.19], [3.821, 6.833, 6.521], [3.861, 0.31, 5.478], [3.619, 2.434, 14.64], [5.68, 4.546, 15.978], [8.003, 7.577, 6.904], [0.567, 2.962, 7.468], [3.082, 6.84, 7.999], [0.956, 2.37, 10.53], [7.867, 2.301, 7.076], [8.279, 9.181, 9.101], [9.19, 0.723, 5.336], [6.716, 6.516, 8.852], [3.444, 5.372, 5.895], [4.472, 10.071, 8.528], [1.948, 3.514, 6.894], [7.797, 2.061, 11.082], [4.42, 0.074, 10.049], [2.856, 9.693, 6.124], [3.669, 4.844, 12.549], [10.311, 1.48, 11.245], [3.468, 5.814, 9.198], [6.493, 8.296, 10.845], [8.848, 1.027, 11.756], [8.104, 3.951, 9.096], [0.556, 2.949, 9.086], [3.469, 4.04, 6.844], [2.314, 5.47, 10.263], [7.447, 10.14, 6.871], [7.015, 2.856, 17.515], [4.648, 1.998, 13.392], [2.843, 9.973, 11.92], [0.462, 7.022, 13.476], [7.742, 5.394, 17.932], [3.98, 4.497, 8.349], [5.157, 0.792, 7.702], [1.249, 5.853, 12.704], [8.464, 10.005, 11.428], [3.354, 0.728, 11.049], [7.414, 4.981, 6.808], [8.086, 8.691, 10.619], [8.899, 7.386, 11.039], [5.766, 9.539, 17.906], [3.975, 5.366, 18.04], [7.105, 3.034, 15.403], [6.965, 7.953, 17.45], [5.496, 0.772, 19.075], [5.823, 3.143, 13.605], [2.036, 5.78, 19.745], [9.584, 9.851, 15.431], [10.016, 8.082, 17.595], [9.014, 3.433, 19.481], [2.141, 10.232, 23.376], [2.64, 0.69, 18.758], [2.139, 3.548, 21.851], [2.014, 4.621, 17.907], [5.638, 8.797, 21.856], [0.426, 7.047, 19.22], [3.889, 7.393, 21.37], [8.315, 4.422, 15.207], [9.141, 10.228, 23.381], [7.389, 9.915, 21.564], [2.138, 2.172, 23.323], [9.07, 8.579, 19.773], [5.79, 8.592, 19.746], [3.891, 0.882, 22.948], [3.741, 6.911, 19.32], [3.015, 7.287, 15.922], [2.14, 7.422, 23.326], [0.39, 9.915, 21.561], [0.392, 7.394, 21.37], [7.563, 1.113, 15.486], [0.389, 4.665, 21.558], [5.639, 3.548, 21.851], [7.39, 0.881, 22.949], [2.137, 4.98, 23.377], [7.388, 7.395, 21.37], [6.663, 6.018, 13.095], [3.888, 2.144, 21.367], [7.39, 6.132, 22.95], [0.392, 2.143, 21.365], [9.14, 3.548, 21.85], [3.92, 8.384, 17.898], [5.641, 4.976, 23.38], [5.001, 7.38, 15.446], [3.889, 6.132, 22.952], [7.391, 2.144, 21.366], [5.205, 9.301, 14.576], [0.39, 6.131, 22.948], [9.14, 7.418, 23.324], [7.404, 1.712, 19.141], [3.89, 4.666, 21.563], [0.982, 2.74, 17.412], [9.14, 8.798, 21.855], [9.263, 0.976, 19.49], [3.893, 9.918, 21.559], [9.14, 2.168, 23.319], [0.498, 10.509, 18.014], [2.141, 8.798, 21.854], [0.605, 1.755, 19.106], [0.39, 0.882, 22.947], [7.249, 9.185, 14.445], [3.967, 2.081, 19.241], [4.803, 10.224, 16.238], [5.639, 10.226, 23.385], [5.655, 3.286, 19.696], [9.14, 4.978, 23.378], [2.176, 3.188, 19.658], [5.821, 4.535, 18.111], [1.99, 8.461, 19.726], [7.384, 7.217, 19.282], [5.641, 2.166, 23.318], [7.39, 4.666, 21.561], [5.637, 7.417, 23.326], [5.493, 4.759, 12.372], [3.975, 3.934, 15.647], [1.004, 7.197, 15.042], [8.359, 6.108, 12.195], [3.82, 2.972, 17.392], [8.694, 4.448, 11.62], [1.929, 6.832, 17.635], [-0.001, 5.179, 18.007], [7.605, 10.478, 17.999], [0.865, 8.475, 12.853], [2.663, 5.146, 15.847], [5.743, 6.041, 19.51], [9.37, 6.746, 13.676], [1.629, 0.24, 14.113], [2.236, 9.456, 18.222], [9.292, 9.801, 18.38], [7.342, 6.536, 15.288], [1.999, 9.207, 16.396], [2.155, 1.122, 16.023], [0.239, 8.616, 16.005]]}, "notes_on_the_results": {"known_limit": "Where our DFT code holds a lanthanide's 4f shell in the core, it uses pslibrary's PAW files with an added f projector. That projector was set by agreement with VASP, so a repeat in VASP isn't wholly independent. "}, "run_times": ["melt and quench of 2 cells with the learned potential PET-MAD, 64 runs (164 atoms): 2,640 to 5,559 s each on 4 vCPUs (AMD EPYC, Intel Xeon).", "r²SCAN relaxation in our DFT code, 128 runs (164 atoms): 117 to 1,167 s each on 16 vCPUs (AMD EPYC, Intel Xeon).", "HSE06 single point in our DFT code, 4 runs (164 atoms): 481 to 775 s each on 16 vCPUs (AMD EPYC, Intel Xeon)."]}